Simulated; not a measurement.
{"formula": "La12MgCo6", "space_group": "Im-3", "property": "orbital make-up of the electronic states", "method": {"name": "r²SCAN, with Löwdin's projections of the states", "program": "our DFT code", "known_error": "In our tests on 61 crystals, our DFT code and VASP agreed within 0.05 eV on a centre and 1 point on a share nine times in ten, but another choice of orbitals often changes a share by 10 to 60% of itself, and typically moves a centre by 0.1 eV, or by 0.3 for an early metal's d and 0.7 for a metal's p."}, "notes": ["Our DFT code projects the states on free atoms' orbitals, made orthogonal by Löwdin's method, and our own script averages over energy, so counts and shares are approximate.", "A shell's centre is the mean energy of the middle 80% of its filled states, over all its element's atoms, and its marks are the means around their 10% and 90% points. Its count includes its share of the bonds, so a formally empty shell has one too.", "Energies are from the Fermi level, and states are counted down to −12 eV, or −17 for La 5d. A shell may have gaps between its marks, so its centre is a mean and needn't be a level. Weight in a distant band can pull a mark far out, and the centre too.", "Densities of states are of both spins, and are converged to about 5%, except beside narrow peaks and in dips. Those at the Fermi level are averaged over about 0.1 eV, so beside a steep edge they take in its tail.", "The rest of the states lies in shells that aren't named, such as most elements' outer s, or in no orbital, as between the atoms. Most metals' empty p shells aren't projected on, so their neighbours' counts and shares take in part of that weight.", "The d shell of La is wide enough to take in part of the neighbours' states, so its weight in the filled states and at the Fermi level can be too high.", "The f shell of La is empty in the free atom, so its count is mixed in from other states, and its weight in the filled states and at the Fermi level depends much on the projection.", "The remaining notes are on the crystal's structure and ground state.", "r²SCAN puts the magnetic metals Cr, Fe and Co too low in energy beside many of their compounds, so one that has been made can seem unstable, most of all where that element is among its competing phases.", "r²SCAN can give a metal moments that are too large, or that the real one lacks, and can choose the wrong order."], "caution": "The crystal's structure or ground state is in some doubt; see the notes after the results.", "values": {"filled_shells": {"La 5d": {"electrons_per_atom": 2.3, "centre_eV": -1.43, "lower_mark_eV": -2.9, "upper_mark_eV": -0.3}, "La 4f": {"electrons_per_atom": 0.2, "centre_eV": -1.16, "lower_mark_eV": -2.5, "upper_mark_eV": -0.2}, "Co 3d": {"electrons_per_atom": 7.9, "centre_eV": -1.72, "lower_mark_eV": -2.8, "upper_mark_eV": -0.7}}, "states_at_the_fermi_level_per_eV_per_atom": 0.87, "mean_states_per_eV_per_atom_in_ranges_from_the_fermi_level": {"−1.5 to 0 eV": 1.4, "−0.3 to 0 eV": 0.99, "0 to 0.3 eV": 0.79, "0 to 1.5 eV": 1.31}, "shares_at_the_fermi_level_percent": {"La 5d": 54, "Co 3d": 23, "La 4f": 5, "the rest": 17}, "states_at_the_fermi_level_per_eV_per_atom_of_its_element": {"La 5d": 0.74, "La 4f": 0.076, "Co 3d": 0.65}}, "structure": {"cell": {"a": 10.241}, "sites": [["La", "24g", 0, 0.1939, 0.3125], ["Mg", "2a", 0, 0, 0], ["Co", "12e", 0.1101, 0, 0.5]], "relaxed_in": "r²SCAN", "starting_structure": "a calculated one from the Alexandria database"}, "ground_state": {"method": "r²SCAN", "program": "our DFT code", "energy_above_hull_meV_per_atom": 52, "magnetic_order": "ferrimagnetic"}, "notes_on_the_results": {"notes": ["Within 1.5 eV of the Fermi level the density of states, per eV and atom and averaged over about 0.1 eV, is highest (1.87) at −1.20 eV. It stays above half of that from −2.58 to −0.08 eV, which reaches beyond those 1.5 eV. Within 1.5 eV of the Fermi level it is lowest (0.78) at +0.15 eV.", "The remaining notes are on the crystal's structure and ground state.", "A non-collinear magnetic order, of which none was calculated, is likely to be lower.", "In its magnetic order, a distortion strains the crystal by up to 0.2% and shifts atoms by up to 0.01 Å, which is averaged out in the structure that is given."]}, "run_times": {"this_property": ["Our DFT code, r²SCAN single point with density of states (19 atoms, 5×5×5 k-mesh, 9×9×9 k-mesh for the density of states, spin-polarised): 3.6 min on 16 vCPUs (AMD EPYC)."]}}